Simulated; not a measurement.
{"material": "Mo(110) on Al₂O₃(01−12) (corundum structure)", "family": "metal films on oxides and halides", "design": {"metal": "Mo(110)", "substrate": "Al2O3(01-12)"}, "interface": "Mo(110) on Al₂O₃(01−12) (corundum structure)", "metal_structure": "bcc", "model": "A clean film on a clean face, at 0 K. It is strained to a common cell with at least six of its atoms to a layer, and never to a smaller one or a multiple of that, even where the two lattices match, so it usually meets the face at many different sites. The work of adhesion is the work to part them, or twice the metal's surface energy if that is less. The contact angle follows from it by the Young–Dupré equation.", "method": "r²SCAN+rVV10 with PAW at 450 eV, in the DFT code. The learned potential PET-MAD searched for the face's reconstruction and the film's placing, and DFT relaxed the lowest that it found, with the ceramic's lower half held and the film's outer layers rigid. There is no dipole correction. Each material's crystal and surface energy, and an insulator's band edges, were calculated once beforehand, and aren't among this design's timed runs.", "check_against_measurements": {"summary": "The work of adhesion was compared with published wetting, mostly read at second hand (Harding 1970, Ogino 1973, Li 1992, Gladkikh 2015, and others). Nearly all is of liquid drops, whose works were divided by 0.78, the median ratio of the liquids' measured tensions to the calculated surface energies. On 46 pairs, changes were 0.73 J/m² off, against 0.84 for predicting none, but changes of substrate alone were no better than predicting none, and Fe, Co and Ni on silica came out about 1 J/m² too low. So the least change is supported only for a change of metal. A single contact angle, fitted to all pairs, does better, at 0.60. Pairs that reacted in the laboratory were left out, though some are allowed here, such as Ti on MgO. The angle was not scored, and the height and the barrier are unchecked. Three pairs that were found later, on Y₂O₃ and BaTiO₃, were missed by 0.4 to 0.6 J/m², and leave those figures nearly as they are. Only 16 of the listed crystals were compared, so the rest are unchecked, as are films of Sb, Bi and compounds.", "properties": {"work of adhesion": {"bar": "missed, with an error in a change of 0.73 J/m² where at most 0.45 was allowed, and 73% of signs right where 80% were needed", "least_change_taken_as_resolved": "0.8 J/m²"}}, "failed": {"a work of adhesion's change between two substrates": "an error in a change of 0.68 J/m², against a bar of 0.45 and 0.60 for predicting no change"}}, "known_limit": "The work to part is the strained film's, while the metal's surface energy is the unstrained one. The contact angle, the cap on the work of adhesion and any interface energy therefore mix the two, and may be biased where the strain changes the film's area by over 5%, as it does in this cell. The size of that bias wasn't calculated.", "work_of_adhesion_J_per_m2": 1.82, "work_to_part_J_per_m2": 1.82, "work_to_part_before_sides_relax_J_per_m2": 2.51, "work_to_part_by_PET_MAD_J_per_m2": 1.28, "given_back_as_sides_relax_J_per_m2": {"film": 0.12, "ceramic": 0.58}, "contact_angle_degrees": 117, "metal_surface_energy_J_per_m2": 3.37, "ceramic_surface_energy_mean_of_both_faces_J_per_m2": 2.17, "first_layer_above_highest_ceramic_atom_angstrom": 2.04, "first_layer_to_nearest_ceramic_atom": {"Mo–O": {"least_angstrom": 2.2, "mean_angstrom": 2.5, "film_atoms": 11, "film_atoms_near_the_least": 9, "near_means_within_angstrom": 0.35}, "Mo–Al": {"least_angstrom": 2.65, "mean_angstrom": 2.84, "film_atoms": 11, "film_atoms_near_the_least": 10, "near_means_within_angstrom": 0.35}}, "in_the_top_angstrom_of_a_cell_of_the_bare_face": "4 O and 2 Al", "area_angstrom2": 73.0, "film_principal_strains": [-0.0177, -0.0331], "angle_as_laid_between_film_shortest_in_plane_bond_and_face_shortest_repeat_degrees": 10.2, "k_mesh": [5, 2, 1], "electron_barrier_with_HSE06_edges_eV": 3.68, "ceramic_HSE06_gap_on_its_mesh_eV": 8.16, "barrier_range_over_the_middle_atoms_eV": 0.29, "barrier_definition": "The bulk's HSE06 conduction edge, lined up on the electrostatic potential at the slab's middle atoms, less the slab's r²SCAN+rVV10 Fermi level. The range is the span of those atoms' line-ups. That span is between single sites of a thin, relaxed slab, and isn't the mean's error. In 173 test designs the innermost atoms alone moved the mean by at most about 0.25 eV.", "bulk_HSE06_and_r2SCAN_edges_seconds_on_16_CPUs": 27, "structure_relaxed_by_PET_MAD": {"cell_angstrom": [[0.0, 5.12, 0.0], [-14.256, 0.0, 0.0], [0.0, 0.0, 28.896]], "elements": ["O", "O", "O", "O", "O", "O", "Al", "Al", "Al", "Al", "Al", "Al", "O", "O", "O", "O", "O", "O", "Al", "Al", "Al", "Al", "Al", "Al", "O", "O", "O", "O", "O", "O", "O", "O", "O", "O", "O", "O", "Al", "Al", "Al", "Al", "Al", "Al", "O", "O", "O", "O", "O", "O", "Al", "Al", "Al", "Al", "Al", "Al", "O", "O", "O", "O", "O", "O", "O", "O", "O", "O", "O", "O", "Al", "Al", "Al", "Al", "Al", "Al", "O", "O", "O", "O", "O", "O", "Al", "Al", "Al", "Al", "Al", "Al", "O", "O", "O", "O", "O", "O", "Mo", "Mo", "Mo", "Mo", "Mo", "Mo", "Mo", "Mo", "Mo", "Mo", "Mo", "Mo", "Mo", "Mo", "Mo", "Mo", "Mo", "Mo", "Mo", "Mo", "Mo", "Mo", "Mo", "Mo", "Mo", "Mo", "Mo", "Mo", "Mo", "Mo", "Mo", "Mo", "Mo", "Mo", "Mo", "Mo", "Mo", "Mo", "Mo", "Mo", "Mo", "Mo", "Mo", "Mo"], "positions_angstrom": [[-7.894, 4.013, 5.5], [-3.142, 4.013, 5.5], [-12.646, 4.013, 5.5], [-8.739, 1.453, 5.5], [-3.987, 1.453, 5.5], [-13.491, 1.453, 5.5], [-7.263, 0.559, 5.905], [-2.511, 0.559, 5.905], [-12.015, 0.559, 5.905], [-9.37, 3.12, 5.905], [-4.618, 3.12, 5.905], [-14.122, 3.12, 5.905], [-5.682, 4.595, 6.42], [-0.93, 4.595, 6.42], [-10.434, 4.595, 6.42], [-6.199, 2.035, 6.42], [-1.447, 2.035, 6.42], [-10.951, 2.035, 6.42], [-7.113, 3.477, 7.186], [-2.361, 3.477, 7.186], [-11.865, 3.477, 7.186], [-9.52, 0.916, 7.186], [-4.768, 0.916, 7.186], [-0.016, 0.916, 7.186], [-7.862, 0.176, 7.635], [-3.11, 0.176, 7.635], [-12.614, 0.176, 7.635], [-8.772, 2.736, 7.635], [-4.019, 2.736, 7.635], [-13.524, 2.736, 7.635], [-5.49, 1.002, 8.912], [-0.738, 1.002, 8.912], [-10.242, 1.002, 8.912], [-6.391, 3.562, 8.912], [-1.639, 3.562, 8.912], [-11.143, 3.562, 8.912], [-9.502, 2.791, 9.304], [-4.75, 2.791, 9.304], [-14.254, 2.791, 9.304], [-7.13, 0.23, 9.304], [-2.378, 0.23, 9.304], [-11.882, 0.23, 9.304], [-8.048, 1.672, 9.998], [-3.296, 1.672, 9.998], [-12.8, 1.672, 9.998], [-8.584, 4.233, 9.998], [-3.832, 4.233, 9.998], [-13.336, 4.233, 9.998], [-9.502, 0.552, 10.686], [-4.754, 0.551, 10.694], [-14.26, 0.566, 10.684], [-7.127, 3.113, 10.702], [-2.376, 3.117, 10.68], [-11.881, 3.121, 10.688], [-5.488, 2.336, 11.087], [-0.729, 2.358, 11.057], [-10.234, 2.341, 11.067], [-6.401, 4.894, 11.089], [-1.642, 4.916, 11.055], [-11.151, 4.908, 11.064], [-7.854, 3.166, 12.442], [-3.09, 3.206, 12.389], [-12.614, 3.235, 12.414], [-8.774, 0.611, 12.419], [-4.031, 0.62, 12.404], [-13.537, 0.682, 12.406], [-7.121, 4.952, 12.803], [-2.375, 4.99, 12.744], [-11.926, 5.023, 12.745], [-9.514, 2.404, 12.763], [-4.715, 2.431, 12.774], [0.007, 2.468, 12.751], [-5.673, 3.838, 13.525], [-0.92, 3.901, 13.458], [-10.453, 3.852, 13.46], [-6.197, 1.265, 13.563], [-1.432, 1.324, 13.466], [-10.977, 1.31, 13.464], [-7.133, 2.711, 14.231], [-2.339, 2.779, 14.2], [-11.878, 2.83, 14.201], [-9.558, 0.166, 14.147], [-4.72, 0.221, 14.216], [-14.283, 0.276, 14.207], [-7.914, 4.479, 14.6], [-3.115, 4.47, 14.56], [-12.647, 4.583, 14.597], [-8.811, 1.921, 14.576], [-3.926, 1.917, 14.492], [-13.508, 2.014, 14.601], [-5.959, 6.326, 16.76], [-4.715, 3.986, 16.659], [-3.369, 6.743, 16.607], [-8.535, 5.814, 16.511], [-7.2, 3.569, 16.74], [-11.184, 5.102, 16.591], [-9.927, 2.874, 16.583], [-13.767, 4.69, 16.758], [-12.47, 7.399, 16.732], [-16.291, 4.364, 16.542], [-15.049, 7.119, 16.604], [-5.302, 7.604, 18.908], [-4.002, 5.269, 18.856], [-2.718, 2.933, 18.833], [-7.93, 7.145, 18.87], [-6.627, 4.83, 18.906], [-10.474, 6.645, 18.839], [-9.225, 4.338, 18.851], [-13.094, 6.154, 18.896], [-11.782, 3.838, 18.885], [-15.696, 5.719, 18.862], [-14.402, 3.368, 18.887], [-5.965, 6.188, 21.173], [-4.669, 3.861, 21.173], [-3.373, 6.654, 21.173], [-8.557, 5.723, 21.173], [-7.261, 3.395, 21.173], [-11.149, 5.257, 21.173], [-9.853, 2.93, 21.173], [-13.742, 4.792, 21.173], [-12.446, 7.585, 21.173], [-16.334, 4.326, 21.173], [-15.038, 7.119, 21.173], [-5.317, 7.585, 23.396], [-4.021, 5.257, 23.396], [-2.725, 2.93, 23.396], [-7.909, 7.119, 23.396], [-6.613, 4.792, 23.396], [-10.501, 6.654, 23.396], [-9.205, 4.326, 23.396], [-13.093, 6.188, 23.396], [-11.797, 3.861, 23.396], [-15.686, 5.723, 23.396], [-14.39, 3.395, 23.396]]}, "structure_relaxed_by_DFT": {"cell_angstrom": [[0.0, 5.12, 0.0], [-14.256, 0.0, 0.0], [0.0, 0.0, 28.896]], "elements": ["O", "O", "O", "O", "O", "O", "Al", "Al", "Al", "Al", "Al", "Al", "O", "O", "O", "O", "O", "O", "Al", "Al", "Al", "Al", "Al", "Al", "O", "O", "O", "O", "O", "O", "O", "O", "O", "O", "O", "O", "Al", "Al", "Al", "Al", "Al", "Al", "O", "O", "O", "O", "O", "O", "Al", "Al", "Al", "Al", "Al", "Al", "O", "O", "O", "O", "O", "O", "O", "O", "O", "O", "O", "O", "Al", "Al", "Al", "Al", "Al", "Al", "O", "O", "O", "O", "O", "O", "Al", "Al", "Al", "Al", "Al", "Al", "O", "O", "O", "O", "O", "O", "Mo", "Mo", "Mo", "Mo", "Mo", "Mo", "Mo", "Mo", "Mo", "Mo", "Mo", "Mo", "Mo", "Mo", "Mo", "Mo", "Mo", "Mo", "Mo", "Mo", "Mo", "Mo", "Mo", "Mo", "Mo", "Mo", "Mo", "Mo", "Mo", "Mo", "Mo", "Mo", "Mo", "Mo", "Mo", "Mo", "Mo", "Mo", "Mo", "Mo", "Mo", "Mo", "Mo", "Mo"], "positions_angstrom": [[-7.894, 4.013, 5.5], [-3.142, 4.013, 5.5], [-12.646, 4.013, 5.5], [-8.739, 1.453, 5.5], [-3.987, 1.453, 5.5], [-13.491, 1.453, 5.5], [-7.263, 0.559, 5.905], [-2.511, 0.559, 5.905], [-12.015, 0.559, 5.905], [-9.37, 3.12, 5.905], [-4.618, 3.12, 5.905], [-14.122, 3.12, 5.905], [-5.682, 4.595, 6.42], [-0.93, 4.595, 6.42], [-10.434, 4.595, 6.42], [-6.199, 2.035, 6.42], [-1.447, 2.035, 6.42], [-10.951, 2.035, 6.42], [-7.113, 3.477, 7.186], [-2.361, 3.477, 7.186], [-11.865, 3.477, 7.186], [-9.52, 0.916, 7.186], [-4.768, 0.916, 7.186], [-0.016, 0.916, 7.186], [-7.862, 0.176, 7.635], [-3.11, 0.176, 7.635], [-12.614, 0.176, 7.635], [-8.772, 2.736, 7.635], [-4.019, 2.736, 7.635], [-13.524, 2.736, 7.635], [-5.49, 1.002, 8.912], [-0.738, 1.002, 8.912], [-10.242, 1.002, 8.912], [-6.391, 3.562, 8.912], [-1.639, 3.562, 8.912], [-11.143, 3.562, 8.912], [-9.502, 2.791, 9.304], [-4.75, 2.791, 9.304], [-14.254, 2.791, 9.304], [-7.13, 0.23, 9.304], [-2.378, 0.23, 9.304], [-11.882, 0.23, 9.304], [-8.048, 1.672, 9.998], [-3.296, 1.672, 9.998], [-12.8, 1.672, 9.998], [-8.584, 4.233, 9.998], [-3.832, 4.233, 9.998], [-13.336, 4.233, 9.998], [-9.5, 0.55, 10.693], [-4.755, 0.548, 10.698], [-14.258, 0.563, 10.687], [-7.128, 3.111, 10.704], [-2.376, 3.115, 10.682], [-11.879, 3.118, 10.692], [-5.487, 2.334, 11.072], [-0.728, 2.354, 11.046], [-10.233, 2.339, 11.059], [-6.402, 4.893, 11.076], [-1.643, 4.914, 11.044], [-11.15, 4.908, 11.053], [-7.857, 3.168, 12.428], [-3.093, 3.199, 12.377], [-12.617, 3.235, 12.402], [-8.77, 0.613, 12.415], [-4.025, 0.624, 12.395], [-13.528, 0.68, 12.394], [-7.12, 4.946, 12.801], [-2.373, 4.991, 12.74], [-11.913, 5.02, 12.742], [-9.514, 2.404, 12.764], [-4.72, 2.421, 12.768], [0.008, 2.466, 12.744], [-5.667, 3.84, 13.494], [-0.912, 3.904, 13.424], [-10.453, 3.86, 13.429], [-6.193, 1.268, 13.522], [-1.433, 1.326, 13.441], [-10.98, 1.315, 13.446], [-7.137, 2.704, 14.2], [-2.343, 2.782, 14.156], [-11.881, 2.831, 14.176], [-9.551, 0.169, 14.14], [-4.72, 0.213, 14.203], [-14.267, 0.27, 14.166], [-7.907, 4.485, 14.596], [-3.091, 4.485, 14.524], [-12.632, 4.601, 14.582], [-8.828, 1.943, 14.563], [-3.925, 1.926, 14.492], [-13.531, 2.032, 14.584], [-5.97, 6.3, 16.738], [-4.714, 3.971, 16.674], [-3.38, 6.75, 16.6], [-8.56, 5.797, 16.561], [-7.227, 3.542, 16.709], [-11.175, 5.134, 16.572], [-9.923, 2.879, 16.557], [-13.787, 4.76, 16.738], [-12.455, 7.466, 16.73], [-16.314, 4.393, 16.518], [-15.053, 7.196, 16.566], [-5.317, 7.625, 18.888], [-4.019, 5.279, 18.857], [-2.72, 2.948, 18.835], [-7.927, 7.169, 18.879], [-6.632, 4.846, 18.887], [-10.488, 6.668, 18.84], [-9.225, 4.356, 18.847], [-13.104, 6.183, 18.893], [-11.787, 3.865, 18.877], [-15.699, 5.744, 18.86], [-14.415, 3.4, 18.864], [-5.973, 6.213, 21.142], [-4.677, 3.886, 21.142], [-3.381, 6.679, 21.142], [-8.565, 5.748, 21.142], [-7.269, 3.42, 21.142], [-11.157, 5.282, 21.142], [-9.861, 2.955, 21.142], [-13.749, 4.817, 21.142], [-12.453, 7.61, 21.142], [-16.341, 4.351, 21.142], [-15.045, 7.144, 21.142], [-5.325, 7.61, 23.365], [-4.028, 5.282, 23.365], [-2.732, 2.954, 23.365], [-7.917, 7.144, 23.365], [-6.621, 4.816, 23.365], [-10.509, 6.678, 23.365], [-9.213, 4.351, 23.365], [-13.101, 6.213, 23.365], [-11.805, 3.886, 23.365], [-15.693, 5.748, 23.365], [-14.397, 3.42, 23.365]]}, "run_times": ["search of a film's placings with PET-MAD (134 atoms): 106 s on 16 vCPUs (AMD EPYC).", "r²SCAN+rVV10 relaxation of a slab, 5 runs (44 to 134 atoms): 32 to 759 s each on 16 vCPUs (AMD EPYC, Intel Xeon).", "r²SCAN+rVV10 levels of a slab (134 atoms): 68 s on 16 vCPUs (AMD EPYC)."]}